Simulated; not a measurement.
{"formula": "AgInTeS", "space_group": "Cc", "property": "point defect", "of": {"defect": "Mn on In's site"}, "method": {"name": "DD-RSH-CAM supercell at one k-point, with the atoms held where r²SCAN+rVV10 left them after a search in PBEsol, and corrected for its size", "program": "VASP 6.6.1, with our DFT code for the band gap and the permittivities, and pydefect 0.10.1 for the correction", "known_error": "Only four levels of V to Ni in semiconductors were checked, which were 0.5 eV from measured ones on average and up to 1.2."}, "notes": ["Charges from +4 to −4 were calculated, in a supercell of 48 atoms whose images lie 11.4 Å apart. There, at one mean-value k-point, away from Γ, VASP relaxed 51 defect structures with PBEsol, and then, with r²SCAN+rVV10, the best at each charge that the defect held. A relaxation stops, often at its first step in the second functional, once it is predicted to gain under 4 meV more in the first or 8 meV in the second, and that gain is counted. One that runs out of steps may have up to 50 meV left. The size correction (after Kumagai and Oba) uses a static permittivity of 10.8 to 12.1 by axis.", "Where Mn has a partly filled d or f shell, its levels are less sure, since its structures and spins come from semilocal functionals, and a hybrid too can misplace such a shell.", "Only the nearest neighbours are listed, so longer bonds may be left out.", "The remaining notes are on the crystal's structure and ground state.", "r²SCAN+rVV10 puts Cu's and Ag's filled d levels too high, so such a compound's gap is typically 0.6 to 1.1 eV too narrow, and can close."], "caution": "Some of these results are doubtful; see the notes after them.", "values": {"host_band_gap_eV": 1.44, "stable_charges": [0, -1], "transition_levels": [{"charges": "0/-1", "above_valence_band_eV": 0.23, "below_conduction_band_eV": 1.2}]}, "structure": {"cell": {"a": 8.691, "b": 8.729, "c": 7.32, "beta": 124.99}, "sites": [["Ag", "4a", 0, 0.1568, 0], ["In", "4a", 0.0345, 0.3861, 0.5001], ["Te", "4a", 0.1433, 0.1172, 0.7469], ["S", "4a", 0.1464, 0.3856, 0.2531]], "relaxed_in": "r²SCAN+rVV10", "starting_structure": "a calculated one from the Open Quantum Materials Database"}, "ground_state": {"method": "r²SCAN+rVV10", "program": "our DFT code", "energy_above_hull_meV_per_atom": 34, "magnetic_order": "none"}, "repeats": [{"of": "the study of a defect in DD-RSH-CAM", "report": ["Our DFT code repeated one DD-RSH-CAM run for each charge that counts, on the structure that was picked from VASP's runs, with its own PAW files. Counting from the valence-band top, it has (0/−1) at 0.23 eV (0.23 eV). VASP's values are in brackets. The gap, the step from the supercell's k-point to the true valence-band top and the permittivity weren't repeated. Our DFT code's orbitals weren't examined, so VASP's runs decide which states count.", "VASP finds no donor level, and the states that our DFT code repeated give none."], "run_times": {"this_calculation": ["Our DFT code, DD-RSH-CAM single point, 4 runs (48 atoms, 1 k-point): from 9.3 min to 33 min (spin-polarised) on 16 vCPUs, summing to 83 min.", "pydefect, finite-size charge corrections, 2 runs: 2 s each on 4 vCPUs (Intel Xeon).", "Our DFT code, r²SCAN+rVV10 single point with band energies (8 atoms, 80 k-points, bands at 26 k-points): 20 s on 4 vCPUs (Intel Xeon).", "Together these used 22 vCPU-hours."]}}], "notes_on_the_results": {"notes": ["VASP then ran DD-RSH-CAM on five of the defect's structures and on the perfect cell, with the atoms held. Those are the states that were stable in r²SCAN or might become so, with any other spin that lay lowest in PBEsol but that neither of the two could hold, and the hybrid hasn't tested any other charge. The valence-band top is the perfect cell's highest level, moved by r²SCAN's step from its k-point to the true top, and the gap of 1.4 eV is DD-RSH-CAM's by our DFT code. These values leave out spin–orbit coupling, which narrows the ground state's gap by 0.05 eV. DD-RSH-CAM's share of exact exchange falls from 100% at short range to 12% at long range, which is the inverse of the crystal's electronic permittivity, and is half way between at 0.4 Å.", "As the Fermi level rises through the gap, the defect's charge goes from 0 to −1. (0/−1) lies 0.23 eV above the valence-band top and 1.20 eV below the conduction-band bottom. No positive state was found to be stable in the gap (though the crossing (+1/0) lies only 0.08 eV inside the valence band).", "Counting from the valence-band top, the study from r²SCAN+rVV10's energies, in HSE06's gap of 1.2 eV, has (0/−1) at 0.45 eV. That puts (0/−1) 0.71 eV below HSE06's conduction-band bottom. Not all of that study's levels are settled.", "At a charge of 0, with four unpaired electrons and 85% of the atoms' spin on one Mn, it has 2 S at 2.34 Å and 2 Te at 2.72 Å, where In had 2 S at 2.50 Å and 2 Te at 2.78 Å. At a charge of −1, with five unpaired electrons and 98% of the atoms' spin on one Mn, it has 2 S at 2.37 Å and 2 Te at 2.75 Å, where In had 2 S at 2.50 Å and 2 Te at 2.78 Å.", "In DD-RSH-CAM some of the charge is in a band at a charge of +4 and −4, so those are left out.", "At a charge of +1, DD-RSH-CAM leaves a force of 0.9 eV/Å, net of any in the perfect cell, on an atom of a localised state that misses being stable by 0.08 eV, so that state might gain up to some tenths of an eV by relaxing."]}, "run_times": {"this_property": ["Our DFT code, r²SCAN DFPT permittivity and Born charges with their ground state (8 atoms, 180 k-points, further k-points of its own for the field's response): 2.2 min on 16 vCPUs (AMD EPYC).", "Our DFT code, RPA@r²SCAN dielectric matrix at one q-point with its ground state (8 atoms, 4 k-points, 949 empty bands, 150 eV screening cutoff): 39 s on 16 vCPUs (Intel Xeon).", "Our DFT code, DD-RSH-CAM single point (8 atoms, 75 k-points): 1.7 min on 16 vCPUs (AMD EPYC).", "Our DFT code, DD-RSH-CAM's screened stand-in single point with band energies (8 atoms, 75 k-points, bands at 1 k-point): 1.9 min on 16 vCPUs (AMD EPYC).", "Our DFT code, r²SCAN single point, 2 runs (8 atoms): 7 s (45 k-points) and 15 s (180 k-points) on 4 vCPUs (AMD EPYC).", "Our DFT code, r²SCAN single point with band energies (8 atoms, 5×5×5 k-mesh, bands at 171 k-points): 21 s on 16 vCPUs (AMD EPYC).", "Our DFT code, r²SCAN single point with band energies (8 atoms, 5×5×5 k-mesh, bands at 5 k-points): 23 s on 4 vCPUs (AMD EPYC).", "Our DFT code, HSE06 single point with band energies (8 atoms, 75 k-points, bands at 1 k-point): 2.2 min on 16 vCPUs (AMD EPYC).", "Our DFT code, HSE06 single point (8 atoms, 75 k-points): 1.8 min on 16 vCPUs (AMD EPYC).", "Our DFT code, r²SCAN single point with band energies (8 atoms, 80 k-points, bands at 4 k-points): 12 s on 4 vCPUs (AMD EPYC).", "Our DFT code, r²SCAN DFPT Γ-point phonons, permittivity and Born charges with their ground state (8 atoms, 180 k-points, further k-points of its own for the field's response): 2.6 min on 16 vCPUs (AMD EPYC).", "pydefect, finite-size charge corrections, 59 runs: 2 to 3 s each on 4 vCPUs, summing to 2.1 min.", "Its runs, timed or not, include those on the perfect crystal, and the semilocal search for the defect's structures."]}}